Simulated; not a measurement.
{"formula": "BaAl2As2", "space_group": "P2_1/c", "property": "Seebeck coefficient against doping and temperature", "of": {"carriers": "electrons"}, "method": {"name": "Boltzmann equation at a constant relaxation time, on r²SCAN's bands with spin–orbit coupling and without rVV10", "program": "The DFT code and BoltzTraP2 26.3.1", "known_error": "In our only tests with gaps over 1 eV in r²SCAN, on three oxides and TiCoSb, whose gaps reach 2.2 eV, it fell short of all 14 measured coefficients, typically by a third. Our checks add no k-points between the lines that a note describes, so a value can occasionally be off by several times what they show, above all where many bands cross near an edge, as in a supercell."}, "notes": ["Each mass is that of one parabolic band with as many electrons and the same conductivity or Seebeck coefficient.", "The values without an axis are for grains of all orientations side by side. In so low a symmetry the axes are the conductivity's principal ones, which are found anew at each doping and temperature.", "While one sign of carrier conducts, the coefficient depends on how the relaxation time changes with energy, and not on its length. The second set of values has scattering in proportion to the density of states, which in doped crystals missed measurements by more, nearly always falling short, and sometimes had the wrong sign.", "The highest power factor is sought among the dopings of 10¹⁷ to 10²¹ per cm³ that give the coefficient the carriers' own sign, and leave the Fermi level within 0.5 eV of the gap.", "Doping only moves the Fermi level in the static crystal's bands, which is crude at 10²¹ per cm³. Phonon drag and polarons are left out, and whether the crystal can be so doped or so heated isn't calculated.", "The remaining notes are on the crystal's structure and ground state.", "The gap in r²SCAN+rVV10 is typically 20 to 30% too narrow, by our tests."], "values": {"net_doping_per_cm3": [1e+18, 1e+19, 1e+20, 1e+21], "seebeck_coefficient_microvolt_per_K": {"300 K": [-515, -321, -154, -49], "600 K": [-628, -430, -241, -92], "900 K": [-681, -492, -297, -126]}, "seebeck_coefficient_with_scattering_by_density_of_states_microvolt_per_K": {"300 K": [-428, -235, -83, 11], "600 K": [-540, -343, -158, -21], "900 K": [-600, -408, -216, -56]}, "seebeck_coefficient_by_axis_microvolt_per_K": {"best conducting": {"300 K": [-505, -311, -144, -42], "600 K": [-613, -415, -227, -87], "900 K": [-671, -480, -287, -123]}, "second": {"300 K": [-517, -323, -157, -60], "600 K": [-638, -440, -252, -100], "900 K": [-690, -501, -307, -130]}, "third": {"300 K": [-542, -349, -176, -46], "600 K": [-648, -451, -257, -87], "900 K": [-691, -502, -305, -123]}}, "conductivity_over_relaxation_time_1e18_per_ohm_m_s": {"300 K": [0.052, 0.51, 4.7, 29], "600 K": [0.04, 0.4, 3.8, 26], "900 K": [0.031, 0.31, 2.9, 22]}, "conductivity_over_relaxation_time_by_axis_1e18_per_ohm_m_s": {"best conducting": {"300 K": [0.084, 0.83, 7.3, 37], "600 K": [0.059, 0.58, 5.4, 33], "900 K": [0.043, 0.42, 4.0, 29]}, "second": {"300 K": [0.045, 0.44, 4.1, 30], "600 K": [0.036, 0.36, 3.5, 26], "900 K": [0.03, 0.29, 2.8, 23]}, "third": {"300 K": [0.026, 0.26, 2.8, 20], "600 K": [0.025, 0.25, 2.4, 17], "900 K": [0.021, 0.21, 2.0, 15]}}, "undoped_seebeck_coefficient_microvolt_per_K": {"600 K": -236, "900 K": -167}, "undoped_seebeck_coefficient_with_scattering_by_density_of_states_microvolt_per_K": {"600 K": -456, "900 K": -256}, "undoped_seebeck_coefficient_by_axis_microvolt_per_K": {"best conducting": {"600 K": -330, "900 K": -224}, "second": {"600 K": null, "900 K": null}, "third": {"600 K": null, "900 K": null}}, "undoped_conductivity_over_relaxation_time_1e18_per_ohm_m_s": {"600 K": 3.8e-05, "900 K": 0.0041}, "undoped_conductivity_over_relaxation_time_by_axis_1e18_per_ohm_m_s": {"best conducting": {"600 K": 5.3e-05, "900 K": 0.0054}, "second": {"600 K": 3.6e-05, "900 K": 0.0041}, "third": {"600 K": 2.6e-05, "900 K": 0.0029}}, "undoped_carriers_of_each_sign_per_cm3": {"600 K": 570000000000000.0, "900 K": 8e+16}, "fermi_level_above_the_conduction_band_bottom_eV": {"300 K": [-0.08, -0.02, 0.06, 0.21], "600 K": [-0.24, -0.12, 0.01, 0.19], "900 K": [-0.43, -0.25, -0.07, 0.16]}, "conductivity_mass_in_electron_masses": {"300 K": [0.55, 0.55, 0.6, 0.97], "600 K": [0.7, 0.71, 0.75, 1.1], "900 K": [0.92, 0.92, 0.96, 1.3]}, "seebeck_mass_in_electron_masses": {"300 K": [1.2, 1.2, 1.4, 1.7], "600 K": [1.4, 1.4, 1.5, 1.6], "900 K": [1.5, 1.5, 1.5, 1.6]}, "highest_power_factor_over_relaxation_time_1e10_W_per_m_K2_s": {"300 K": 11, "600 K": 26, "900 K": 38}, "doping_at_that_power_factor_per_cm3": {"300 K": 1e+20, "600 K": 3e+20, "900 K": 5e+20}, "seebeck_coefficient_at_that_power_factor_microvolt_per_K": {"300 K": -133, "600 K": -155, "900 K": -170}, "gap_of_these_bands_eV": 1.29}, "structure": {"cell": {"a": 7.598, "b": 9.882, "c": 7.598, "beta": 115.22}, "sites": [["Ba", "4e", 0.0851, 0.096, 0.2771], ["Al", "4e", 0.4402, 0.7108, 0.8755], ["Al", "4e", 0.4413, 0.0062, 0.7662], ["As", "4e", 0.2315, 0.6827, 0.0545], ["As", "4e", 0.2895, 0.1172, 0.9644]], "relaxed_in": "r²SCAN+rVV10", "starting_structure": "a guess, made by putting other elements into another crystal's structure, and relaxing or resizing it with learned potentials"}, "ground_state": {"method": "r²SCAN+rVV10", "program": "dft", "energy_above_hull_meV_per_atom": 13, "magnetic_order": "none"}, "notes_on_the_results": {"notes": ["The bands have a gap of 1.29 eV, against a gap of 1.30 eV without spin–orbit coupling.", "Within 0.3 eV of their bottom, the conduction bands have minima at a point near k = (0.3, 0, −0.03) (2 valleys), at a point near k = (0.35, 0, −0.37) (2 valleys, 0.05 eV higher), at a point near k = (0.05, 0, 0.3) (2 valleys, 0.19 eV higher), at a point near k = (0.2, 0, −0.15) (2 valleys, 0.20 eV higher) and further off at other points. Here k is in the reciprocal axes of the conventional cell. Valleys with a barrier of under 15 meV between them count as one. Where two bands cross, the interpolation can make the crossing look like a valley.", "The sums count the calculated bands' states within 1.2 eV of the band edges, with BoltzTraP2's limit on the Fermi function's argument (fd._FD_XMAX) set to 60. For the second set, our script finds the mean squared velocity at each energy in bins of 0.005 meV, on up to eight randomly shifted k-meshes.", "BoltzTraP2 interpolated the bands from 856 k-points that symmetry leaves distinct, and misses further points near the edges by about 1 meV. The crystal's lattice planes lie up to 9.9 Å apart, so each k-point near a band edge was put on a line of 12 across the zone, at right angles to those planes. As a check, the sums were repeated with lines of half as many, and with a Fourier series that is smoother from one line to the next, each time with other random shifts. That changes the given tables of Seebeck coefficients and conductivities by 5% or less, with a coefficient's size taken as at least 86 μV/K and at most 500. Any that it changes by over 5%, or doesn't give, is null, as is an axis's coefficient wherever its conductivity is. So is any mass or power factor that rests on one, or itself changes by over 10%, or whose best doping isn't settled.", "The undoped values hang on the gap, and the coefficient above all on the assumption that electrons and holes have the same relaxation time. At 600 and 900 K they hold only for a perfect crystal, since a real one's defects can outnumber so few carriers. At 300 K so few carriers cross the gap that they aren't given."]}, "run_times": {"this_property": ["r²SCAN single point (20 atoms, 3×3×3 k-mesh): 14 s on 4 vCPUs (AMD EPYC).", "r²SCAN single point (20 atoms, 90 k-points): 13 s on 16 vCPUs (AMD EPYC).", "r²SCAN single point with band energies, 2 runs (20 atoms, 3×3×3 k-mesh): 15 s (bands at 72 k-points) and 19 s (bands at 56 k-points) on 16 vCPUs (AMD EPYC).", "r²SCAN single point with band energies (20 atoms, 3×3×3 k-mesh, bands at 10 k-points): 20 s on 4 vCPUs (AMD EPYC).", "r²SCAN+SOC single point with band energies, 4 runs (20 atoms, 3×3×3 k-mesh): from 74 s (bands at 32 k-points) to 3.0 min (bands at 164 k-points) on 16 vCPUs (Intel Xeon), summing to 8.6 min.", "r²SCAN+SOC single point with band energies, 3 runs (20 atoms, 3×3×3 k-mesh, bands at 147 k-points): 2.4 to 16 min each on 16 vCPUs (Intel Xeon), summing to 22 min.", "BoltzTraP2, band interpolation and Boltzmann transport, 3 runs (20 atoms, 14 bands): from 10 s (711 irreducible k-points) to 13 s (856 irreducible k-points) on 4 vCPUs (AMD EPYC), summing to 33 s.", "BoltzTraP2, band interpolation and search for valleys (20 atoms, 14 bands, 421 irreducible k-points): 3 s on 4 vCPUs (AMD EPYC).", "Together these used 8.3 vCPU-hours."]}}